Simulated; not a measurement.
{"formula": "C15H13Cl2NO2", "space_group": "P-1", "property": "effective masses", "method": {"name": "r²SCAN+rVV10 without spin–orbit coupling or phonons, as the bare bands' conductivity masses, averaged over each edge's carriers at 300 K", "program": "The DFT code and BoltzTraP2 26.3.1"}, "notes": ["A carrier's mass is the harmonic mean over directions.", "The distance to the next band is the least at one k-point, among the states within 0.1 eV of the edge.", "A density-of-states mass gives the effective density of states at 300 K, and can lie under the conductivity mass where a band isn't parabolic.", "Values are capped at 50 mₑ. A heavier mass is only rough, and the interpolation's noise can make it far too light.", "Coordinates of k are in the reciprocal axes of the conventional cell.", "The remaining notes are on the crystal's structure and ground state.", "In a crystal of molecules, the gap in r²SCAN+rVV10 was typically 35 to 45% narrower than by G₀W₀ in our tests."], "caution": "Some of these results are doubtful; see the notes after them.", "structure": {"cell": {"a": 8.272, "b": 9.43, "c": 10.006, "alpha": 114.32, "beta": 102.26, "gamma": 102}, "sites": [["C", "2i", 0.0315, 0.3658, 0.2723], ["C", "2i", 0.0194, 0.1665, 0.7674], ["C", "2i", 0.0308, 0.9168, 0.1526], ["C", "2i", 0.0432, 0.7976, 0.4743], ["C", "2i", 0.1048, 0.6509, 0.4418], ["C", "2i", 0.0948, 0.8788, 0.3804], ["C", "2i", 0.1938, 0.0375, 0.2148], ["C", "2i", 0.259, -0.0014, 0.4393], ["C", "2i", 0.2963, 0.3538, 0.9788], ["C", "2i", 0.3105, 0.0784, 0.3578], ["C", "2i", 0.3316, 0.5135, 0.099], ["C", "2i", 0.3921, 0.2604, 0.0154], ["C", "2i", 0.4648, 0.5247, 0.72], ["C", "2i", 0.4492, 0.5745, 0.2468], ["C", "2i", 0.492, 0.6817, 0.8362], ["H", "2i", 0.0914, 0.3534, 0.3731], ["H", "2i", 0.0561, 0.1174, 0.9613], ["H", "2i", 0.0897, 0.7361, 0.8042], ["H", "2i", 0.1057, 0.8847, 0.5977], ["H", "2i", 0.0987, 0.2405, 0.5524], ["H", "2i", 0.1246, 0.3719, 0.2109], ["H", "2i", 0.1673, 0.3892, 0.8067], ["H", "2i", 0.2324, 0.0978, 0.1493], ["H", "2i", 0.3462, 0.0296, 0.5524], ["H", "2i", 0.3761, 0.4812, 0.6041], ["H", "2i", 0.4394, 0.1698, 0.4034], ["H", "2i", 0.4229, 0.7588, 0.8125], ["H", "2i", 0.4683, 0.6974, 0.335], ["O", "2i", 0.0162, 0.4868, 0.6796], ["O", "2i", 0.2453, 0.6551, 0.5127], ["N", "2i", 0.1782, 0.2965, 0.8309], ["Cl", "2i", 0.2215, 0.6386, 0.0642], ["Cl", "2i", 0.3695, 0.0683, 0.8704]], "relaxed_in": "r²SCAN+rVV10", "starting_structure": "a measured one from the Crystallography Open Database"}, "values": {"electron_mass_mₑ": 2.9, "electron_masses_by_direction_mₑ": {"at 10° from [1−1−1]": 2.3, "at 27° from the normal to the bc plane": 3.0, "at 19° from b": 3.9}, "electron_density_of_states_mass_mₑ": 2.6, "effective_density_of_conduction_states_at_300_K_per_cm3": 1e+20, "conduction_bottom_at": "zone-boundary point k = (0, 0, 0.5)", "distance_to_the_next_conduction_band_eV": 0.19, "hole_mass_mₑ": 38, "hole_masses_by_direction_mₑ": {"at 12° from [110]": 20, "at 14° from the normal to the ab plane": "over 50", "at 13° from [1−10]": "over 50"}, "hole_density_of_states_mass_mₑ": 12, "effective_density_of_valence_states_at_300_K_per_cm3": 1.1e+21, "valence_top_at": "zone-boundary point k = (0.5, 0, 0)", "distance_to_the_next_valence_band_eV": 0.06}, "ground_state": {"method": "r²SCAN+rVV10", "program": "dft", "energy_above_hull_meV_per_atom": 249, "magnetic_order": "none"}, "notes_on_the_results": {"notes": ["Holes, whose edge lies at the zone-boundary point k = (0.5, 0, 0): 20.5 mₑ at 12° from [110], 58 at 14° from the normal to the ab plane and 83 at 13° from [1−10], with a harmonic mean of 38.5. Their density-of-states mass, with all bands and valleys, is 12.4 mₑ. At the edge's own wavevector, the next band lies 0.21 eV lower. Among the states within 0.1 eV of the edge, that vertical distance falls to about 0.06 eV.", "The remaining notes are on the crystal's structure and ground state.", "Its volume ends 6% smaller than in the measured structure from which it began. The calculation leaves out thermal and zero-point expansion."], "on_the_method": {"known_error": "We have no test on crystals of molecules or on bands as narrow as its holes', whose masses depend strongly on the functional, and whose real carriers often hop as small polarons."}}, "run_times": {"this_property": ["r²SCAN+rVV10 single point with band energies, 6 runs (66 atoms, 18 k-points): from 15 s (bands at 1 k-point) to 86 s (bands at 320 k-points) on 16 vCPUs (Intel Xeon), summing to 5.0 min.", "BoltzTraP2, band interpolation and Boltzmann transport (66 atoms, 6 bands, 310 irreducible k-points): 5 s on 4 vCPUs (AMD EPYC).", "Together these used 81 vCPU-minutes."]}}